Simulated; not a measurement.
{"formula": "Hf3N4", "space_group": "C2/m", "property": "point defect", "of": {"defect": "Al on Hf's site", "site": ["Hf", "4i", 0.2272, 0, 0.7262]}, "method": {"name": "DD-RSH-CAM supercell at one k-point, with the atoms held where r²SCAN left them after a search in PBEsol, and corrected for its size", "program": "VASP 6.6.1, with our DFT code for the band gap and the permittivities, and pydefect 0.10.1 for the correction", "known_error": "Four deep acceptors' levels were 0.4 to 1.2 eV deeper than measured."}, "notes": ["VASP then ran DD-RSH-CAM on four of the defect's structures and on the perfect cell, with the atoms held. Those are the states that were stable in r²SCAN or might become so, and the hybrid hasn't tested any other charge. The valence-band top is the perfect cell's highest level, moved by r²SCAN's step from its k-point to the true top, and the gap of 2.0 eV is DD-RSH-CAM's by our DFT code. These values leave out spin–orbit coupling, which hardly changes the ground state's gap. DD-RSH-CAM's share of exact exchange falls from 100% at short range to 12% at long range, which is the inverse of the crystal's electronic permittivity, and is half way between at 0.3 Å. Where a band edge is made of d levels whose shell isn't full, DD-RSH-CAM's gap can be far too wide: by 1 to 3 eV in the monoxides from MnO to NiO (Liu et al., 2020, J. Phys.: Condens. Matter 32, 015502). In our tests it is 0.7 eV too wide in TiO₂, whose shell is empty, and in LiCoO₂, whose cobalt has no moment, it is 6.5 eV where HSE06 gives 4.2.", "This Al has no valence electron left to give once the defect's charge is −1, so at +3 the further holes are on the host's atoms. Only the nearest neighbours are listed, so longer bonds may be left out.", "The remaining notes are on the crystal's structure and ground state.", "The gap in r²SCAN is typically 20 to 30% too narrow, by our tests."], "caution": "Some of these results are doubtful; see the notes after them.", "values": {"host_band_gap_eV": 1.99, "stable_charges": [3, -1], "transition_levels": [{"charges": "+3/-1", "above_valence_band_eV": 0.81, "below_conduction_band_eV": 1.18}]}, "structure": {"cell": {"a": 10.579, "b": 3.201, "c": 5.631, "beta": 105.48}, "sites": [["Hf", "2a", 0, 0, 0], ["Hf", "4i", 0.2272, 0, 0.7262], ["N", "4i", 0.1547, 0, 0.3401], ["N", "4i", 0.3799, 0, 0.1098]], "relaxed_in": "r²SCAN", "starting_structure": "a calculated one from the Open Quantum Materials Database"}, "ground_state": {"method": "r²SCAN", "program": "our DFT code", "energy_above_hull_meV_per_atom": 0, "magnetic_order": "none"}, "notes_on_the_results": {"notes": ["Charges from +3 to −1 were calculated, in a supercell of 63 atoms whose images lie 9.6 Å apart. There, at one mean-value k-point, away from Γ, VASP relaxed 17 defect structures with PBEsol, and then, with r²SCAN, the best at each charge that the defect held. A relaxation stops, often at its first step in the second functional, once it is predicted to gain under 4 meV more in the first or 8 meV in the second, and that gain is counted. One that runs out of steps may have up to 50 meV left. The size correction (after Kumagai and Oba) uses a static permittivity of 31 to 64 by axis. Of two sites it is on the one that is lowest at a charge of −1, by 0.00 eV in PBEsol. Its other charges were started only there, and on another site its levels may differ.", "As the Fermi level rises through the gap, the defect's charge goes from +3 to −1. (+3/−1) lies 0.81 eV above the valence-band top and 1.18 eV below the conduction-band bottom. It takes more than one electron at once (negative U), and there the charge +2 lies 0.33 eV higher, +1 lies 0.65 eV higher and 0 lies 0.81 eV higher by a hydrogen-like estimate.", "Counting from the valence-band top, the study from r²SCAN's energies, in HSE06's gap of 1.9 eV, has (+3/−1) at 0.58 eV. That puts (+3/−1) 1.31 eV below HSE06's conduction-band bottom.", "At a charge of −1, it has 6 N at 1.96 to 2.46 Å, where Hf had 6 N at 2.10 to 2.33 Å. At a charge of +3, it has 6 N at 1.83 to 2.29 Å, where Hf had 6 N at 2.10 to 2.33 Å, and lies 0.6 Å off the site, and one N atom has moved 1.5 Å towards the defect's site, and two N have formed a bond of 1.54 Å.", "At a charge of +2, DD-RSH-CAM leaves a force of 0.8 eV/Å, net of any in the perfect cell, on an atom of a localised state that misses being stable by 0.33 eV, so that state might gain up to some tenths of an eV by relaxing."]}, "run_times": {"this_property": ["Our DFT code, r²SCAN DFPT permittivity and Born charges with their ground state (7 atoms, 240 k-points, further k-points of its own for the field's response): 51 s on 16 vCPUs (AMD EPYC).", "Our DFT code, RPA@r²SCAN dielectric matrix at one q-point with its ground state (7 atoms, 9 k-points, 825 empty bands, 150 eV screening cutoff): 14 s on 4 vCPUs (Intel Xeon).", "Our DFT code, DD-RSH-CAM single point (7 atoms, 196 k-points): 84 s on 16 vCPUs (Intel Xeon).", "Our DFT code, DD-RSH-CAM's screened stand-in single point with band energies (7 atoms, 196 k-points, bands at 4 k-points): 80 s on 16 vCPUs (Intel Xeon).", "Our DFT code, r²SCAN single point (7 atoms, 108 k-points): 7 s on 4 vCPUs (Intel Xeon).", "Our DFT code, HSE06 single point with band energies (7 atoms, 196 k-points, bands at 4 k-points): 2.3 min on 16 vCPUs (Intel Xeon).", "Our DFT code, r²SCAN single point with band energies (7 atoms, 225 k-points, bands at 4 k-points): 10 s on 4 vCPUs (Intel Xeon).", "Our DFT code, r²SCAN DFPT Γ-point phonons, permittivity and Born charges with their ground state (7 atoms, 240 k-points, further k-points of its own for the field's response): 59 s on 16 vCPUs (AMD EPYC).", "pydefect, finite-size charge corrections, 24 runs: 2 to 4 s each on 4 vCPUs, summing to 74 s.", "Its runs, timed or not, include those on the perfect crystal, and the semilocal search for the defect's structures."]}}